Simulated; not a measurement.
{"material": "amorphous SiO₂/largely crystalline HfO₂ with an oxide layer of 75% B and 25% Ag", "family": "dipole layers between amorphous silica and largely crystalline hafnia", "design": {"dopant": "Ag", "codopant": "B", "share": 75}, "added_cations_1e14_per_cm2": {"Ag": 1.81, "B": 5.44}, "method": "Learned potentials made this structure. NEP89 quenched the two films, and PET-MAD relaxed them, and then, with every mass set to 25 u, melted the middle of the stack at 5000 K, held it at 3200 K for 4.5 ps, cooled it to 1400 K in 9 ps and then to 100 K, and relaxed it. r²SCAN at 500 eV (PAW, Γ point, dipole correction) then relaxed it for up to 12 steps, towards 0.12 eV/Å. Atoms tagged 0 stayed where the potentials put them, and those tagged 2 moved as one body. The undoped stacks' and crystalline oxides' values were calculated beforehand in the DFT code, with the same PAW files. A threshold shift is the vacuum step of a blank, which is the same stack with a layer of HfO₂, less this stack's.", "check_against_measurements": "This method missed its check: for six elements, differences between mean shifts were 0.32 V off, where 0.25 was allowed and predicting no change gives 0.44. That supports a large change's direction, and not its size. The other quantities are unchecked. No measured shift was compared for Ag. No measured shift was compared for B.", "limits": "There is no silicon channel, gate metal or fixed charge, and the layer was put at the interface by hand. The potentials have no explicit long-range electrostatics. PET-MAD's energies favour large dipoles more than r²SCAN's do, so it probably exaggerates differences between layers. The slab's free faces can set its gap. The melt's height is fixed by an assumed volume for each oxide, which the added thickness mostly repeats.", "note": "This is one small glass. Its step scatters from glass to glass by 0.6 to 1.2 V, depending on the layer, so only the mean of many is a prediction. A state's shares are as the DFT code divides it among the atoms, and another division would give other shares.", "zero_of_the_shifts": "The blank only adds HfO₂ to HfO₂, which should shift nothing, yet its vacuum step lies 0.26 ± 0.05 V from that of the stack with no layer, for an unknown cause. So the zero of these shifts is unsure by about that much, and those from the blank were mostly more negative than the measured ones.", "threshold_shift_of_all_cells_V": {"mean": -0.613, "standard_error": 0.095, "cells": 127, "mean_from_the_stack_with_no_layer": -0.352}, "r2SCAN": {"vacuum_step_hafnia_less_silica_eV": -1.607, "slab_gap_eV": 3.111, "highest_filled_state_shares": {"O": 0.31, "Si": 0.01, "Hf": 0.01, "Ag": 0.66, "B": 0.01}, "lowest_empty_state_shares": {"O": 0.35, "Si": 0.01, "Hf": 0.09, "Ag": 0.52, "B": 0.03}, "threshold_shift_V": 0.057, "largest_force_left_eV_per_angstrom": 0.553, "dopants": {"Ag": {"effective_coordination_number": 2.25, "oxygen_bond_angstrom": 2.183, "share_of_its_oxygens_on_Si": 0.2, "share_of_its_oxygens_on_Hf": 0.8}, "B": {"effective_coordination_number": 2.93, "oxygen_bond_angstrom": 1.368, "share_of_its_oxygens_on_Si": 0.5, "share_of_its_oxygens_on_Hf": 0.44}}, "Si_O_Si_bridges": 43, "oxygens_on_one_Si": 11, "O_O_bonds": 0}, "structure_from_the_learned_potentials": {"cell_angstrom": [10.5, 10.5, 29.0], "elements": "O O Si O O O O O O O Si O O O Si Si O O Si Si O O Si Si O O Si O Si Si O Si Si Si Si Si O Si Si O Si O Si O O O O O Si O O O O O O Si O O O O O O O Si O O Si O O O O O Hf O O Hf O O O O O Hf Hf Hf O Hf O O O O Hf O O O Hf O O Hf Hf O O O O O O O Hf O O O Hf Hf Hf O O O O O O O O Hf O O O Hf Hf Hf O Hf O Hf O O Hf O O O O Hf Hf Hf O O O Ag O O O B B O O O O Ag B B B B O O", "tags": "010111010010110100001001011111000111000000000101000011110111110111111000211212212211112222212211112211211212211121122121221121121222211211221221111111111111111111", "positions_angstrom": [[8.918, 8.432, 8.608], [2.927, 0.301, 12.46], [9.775, 1.052, 7.375], [7.527, 9.793, 10.339], [9.572, 8.37, 11.242], [5.284, 0.309, 11.237], [4.837, 8.443, 8.206], [0.314, 6.527, 12.884], [6.283, 1.078, 8.822], [0.777, 1.049, 6.788], [7.344, 5.922, 11.976], [5.702, 6.305, 5.778], [0.479, 0.706, 11.559], [4.784, 6.748, 10.146], [7.134, 6.383, 6.65], [1.356, 0.022, 12.751], [3.78, 4.45, 5.523], [2.109, 9.531, 5.663], [1.842, 8.138, 6.504], [5.511, 2.351, 8.177], [7.912, 6.576, 13.442], [2.535, 3.349, 7.477], [4.111, 5.93, 6.174], [7.191, 2.841, 12.566], [6.579, 3.515, 7.954], [1.13, 8.915, 12.677], [0.338, 1.627, 10.217], [2.849, 6.36, 11.675], [10.318, 8.006, 12.608], [8.332, 8.376, 10.168], [4.159, 5.885, 7.798], [8.142, 3.76, 7.676], [2.794, 3.078, 9.046], [9.153, 1.979, 16.688], [1.847, 5.218, 11.069], [9.668, 4.494, 10.381], [8.94, 2.442, 7.075], [2.239, 0.499, 6.361], [9.228, 8.556, 7.018], [8.087, 7.658, 6.248], [5.133, 6.892, 8.641], [8.111, 5.044, 6.651], [3.501, 2.99, 6.212], [4.367, 2.756, 9.246], [4.866, 2.257, 6.702], [10.236, 3.017, 10.756], [2.849, 6.98, 5.855], [7.087, 4.728, 17.61], [3.508, 9.333, 8.536], [3.264, 0.193, 7.642], [6.653, 6.576, 8.193], [2.259, 8.384, 8.073], [7.42, 7.141, 10.759], [0.478, 5.486, 10.175], [9.026, 0.476, 16.108], [3.948, 9.98, 11.508], [0.204, 7.961, 6.561], [2.7, 4.322, 10.064], [7.282, 1.858, 11.257], [6.554, 3.63, 15.52], [4.242, 8.532, 12.158], [0.925, 0.3, 14.309], [8.663, 4.085, 9.187], [6.624, 0.636, 10.39], [3.275, 9.699, 10.068], [8.831, 5.243, 11.512], [4.347, 6.999, 11.654], [1.81, 1.912, 9.584], [5.646, 6.424, 12.434], [9.102, 10.183, 6.766], [2.8, 1.732, 5.43], [9.939, 0.973, 8.995], [10.335, 8.073, 23.143], [5.06, 0.043, 19.892], [1.59, 0.035, 19.923], [6.835, 2.825, 23.146], [1.606, 5.155, 19.922], [1.588, 4.118, 23.518], [3.335, 1.35, 21.756], [9.568, 7.901, 18.325], [10.333, 9.324, 21.56], [3.335, 2.823, 23.144], [4.936, 1.174, 17.84], [10.387, 9.312, 19.41], [3.285, 10.471, 17.914], [8.592, 6.333, 17.79], [8.585, 1.679, 23.57], [3.335, 6.6, 21.758], [6.836, 6.6, 21.758], [8.583, 9.368, 23.518], [8.585, 5.487, 22.045], [8.535, 10.101, 19.851], [10.336, 6.602, 21.754], [1.584, 1.677, 23.568], [1.654, 1.283, 18.284], [6.894, 7.434, 18.293], [4.809, 5.748, 16.419], [10.386, 3.929, 19.431], [3.335, 8.074, 23.145], [5.084, 1.677, 23.569], [1.488, 8.006, 19.366], [10.367, 2.308, 17.753], [10.334, 1.351, 21.757], [3.2, 2.492, 17.848], [10.39, 5.314, 17.814], [5.086, 6.927, 23.57], [5.051, 6.542, 18.394], [6.834, 9.323, 21.561], [10.334, 4.074, 21.563], [6.358, 10.232, 17.73], [6.662, 9.257, 19.434], [0.053, 9.639, 15.673], [6.836, 8.072, 23.145], [3.445, 7.677, 17.877], [7.694, 2.515, 17.322], [5.081, 4.118, 23.518], [8.581, 4.12, 23.52], [3.264, 5.182, 17.987], [6.835, 1.35, 21.758], [5.383, 2.697, 19.121], [8.587, 6.927, 23.57], [5.085, 0.237, 22.045], [0.492, 10.217, 17.59], [1.522, 2.685, 19.729], [3.335, 4.074, 21.56], [3.277, 3.83, 19.457], [7.096, 3.699, 19.551], [1.584, 0.238, 22.042], [5.102, 5.172, 19.876], [5.085, 5.488, 22.046], [5.084, 9.368, 23.518], [8.583, 0.239, 22.045], [6.834, 4.072, 21.562], [5.0, 8.007, 19.816], [3.282, 9.065, 19.406], [1.583, 9.368, 23.516], [8.666, 2.862, 13.264], [8.541, 5.358, 19.749], [3.335, 9.322, 21.561], [10.335, 2.824, 23.146], [1.494, 6.746, 17.616], [1.584, 5.488, 22.046], [1.584, 6.927, 23.57], [8.738, 2.768, 19.82], [8.337, 7.055, 15.77], [7.44, 9.124, 16.223], [2.38, 5.78, 15.954], [5.314, 1.653, 15.904], [6.156, 2.182, 13.683], [5.971, 2.422, 15.015], [8.526, 7.248, 14.425], [10.091, 4.636, 14.072], [1.303, 4.462, 12.427], [6.719, 4.338, 12.195], [9.41, 3.028, 15.508], [5.394, 6.034, 14.469], [7.09, 3.646, 16.749], [3.485, 5.477, 16.601], [0.383, 5.186, 13.128], [9.387, 3.484, 14.229], [0.865, 7.954, 16.217], [9.415, 8.349, 14.042]]}, "structure_after_r2SCAN": {"cell_angstrom": [10.5, 10.5, 29.0], "elements": "O O Si O O O O O O O Si O O O Si Si O O Si Si O O Si Si O O Si O Si Si O Si Si Si Si Si O Si Si O Si O Si O O O O O Si O O O O O O Si O O O O O O O Si O O Si O O O O O Hf O O Hf O O O O O Hf Hf Hf O Hf O O O O Hf O O O Hf O O Hf Hf O O O O O O O Hf O O O Hf Hf Hf O O O O O O O O Hf O O O Hf Hf Hf O Hf O Hf O O Hf O O O O Hf Hf Hf O O O Ag O O O B B O O O O Ag B B B B O O", "tags": "010111010010110100001001011111000111000000000101000011110111110111111000211212212211112222212211112211211212211121122121221121121222211211221221111111111111111111", "positions_angstrom": [[8.918, 8.432, 8.608], [2.86, 0.302, 12.478], [9.775, 1.052, 7.375], [7.51, 9.787, 10.349], [9.6, 8.316, 11.142], [5.25, 0.325, 11.236], [4.837, 8.443, 8.206], [0.245, 6.523, 12.937], [6.283, 1.078, 8.822], [0.777, 1.049, 6.788], [7.317, 5.94, 11.861], [5.702, 6.305, 5.778], [0.436, 0.692, 11.52], [4.729, 6.759, 10.127], [7.134, 6.383, 6.65], [1.278, -0.005, 12.72], [3.78, 4.45, 5.523], [2.109, 9.531, 5.663], [1.842, 8.138, 6.504], [5.511, 2.351, 8.177], [7.867, 6.542, 13.354], [2.535, 3.349, 7.477], [4.111, 5.93, 6.174], [7.122, 2.916, 12.405], [6.579, 3.515, 7.954], [1.127, 8.884, 12.596], [0.345, 1.636, 10.195], [2.812, 6.42, 11.649], [10.307, 7.988, 12.532], [8.323, 8.383, 10.136], [4.159, 5.885, 7.798], [8.142, 3.76, 7.676], [2.794, 3.078, 9.046], [8.578, 2.278, 16.48], [1.85, 5.246, 11.04], [9.679, 4.51, 10.364], [8.94, 2.442, 7.075], [2.239, 0.499, 6.361], [9.228, 8.556, 7.018], [8.087, 7.658, 6.248], [5.133, 6.892, 8.641], [8.111, 5.044, 6.651], [3.501, 2.99, 6.212], [4.367, 2.756, 9.246], [4.866, 2.257, 6.702], [10.289, 3.047, 10.722], [2.849, 6.98, 5.855], [6.713, 5.116, 17.243], [3.508, 9.333, 8.536], [3.264, 0.193, 7.642], [6.653, 6.576, 8.193], [2.259, 8.384, 8.073], [7.393, 7.155, 10.679], [0.479, 5.52, 10.161], [8.516, 0.776, 15.871], [3.9, 10.009, 11.511], [0.204, 7.961, 6.561], [2.69, 4.332, 10.046], [7.272, 1.853, 11.183], [5.927, 3.929, 15.288], [4.225, 8.569, 12.168], [0.673, 0.256, 14.227], [8.663, 4.085, 9.187], [6.595, 0.62, 10.376], [3.252, 9.699, 10.066], [8.837, 5.283, 11.47], [4.313, 7.044, 11.627], [1.827, 1.9, 9.58], [5.645, 6.483, 12.353], [9.102, 10.183, 6.766], [2.8, 1.732, 5.43], [9.939, 0.973, 8.995], [9.888, 8.56, 22.765], [4.686, 0.471, 19.496], [1.163, 0.524, 19.568], [6.387, 3.312, 22.767], [1.116, 5.721, 19.477], [1.14, 4.605, 23.139], [2.887, 1.836, 21.378], [8.496, 8.417, 18.628], [9.886, 9.811, 21.181], [2.888, 3.31, 22.765], [4.532, 1.493, 17.572], [9.851, 9.782, 19.098], [2.849, 10.832, 17.562], [8.116, 6.828, 17.498], [8.138, 2.166, 23.192], [2.887, 7.087, 21.38], [6.389, 7.086, 21.379], [8.136, 9.855, 23.139], [8.138, 5.974, 21.666], [8.074, 10.799, 19.549], [9.888, 7.089, 21.376], [1.136, 2.164, 23.19], [1.216, 1.697, 17.911], [6.292, 7.804, 17.754], [4.304, 6.315, 16.099], [9.911, 4.317, 19.095], [2.888, 8.561, 22.766], [4.637, 2.164, 23.191], [0.925, 8.474, 19.091], [9.855, 2.653, 17.451], [9.887, 1.838, 21.379], [2.818, 2.825, 17.478], [9.83, 5.7, 17.55], [4.638, 7.414, 23.191], [4.547, 6.976, 18.099], [6.387, 9.81, 21.183], [9.887, 4.562, 21.185], [5.958, 10.545, 17.361], [6.36, 9.594, 19.033], [-0.527, 9.846, 15.542], [6.389, 8.559, 22.766], [2.877, 8.032, 17.665], [7.1, 2.823, 17.113], [4.633, 4.605, 23.14], [8.134, 4.606, 23.141], [2.851, 5.487, 17.605], [6.388, 1.837, 21.379], [4.874, 3.127, 18.835], [8.14, 7.414, 23.192], [4.637, 0.724, 21.666], [0.041, 10.615, 17.302], [1.12, 3.179, 19.309], [2.887, 4.561, 21.181], [2.975, 4.152, 19.072], [6.665, 4.112, 19.198], [1.136, 0.725, 21.664], [4.651, 5.58, 19.536], [4.637, 5.975, 21.667], [4.637, 9.855, 23.14], [8.136, 0.726, 21.666], [6.387, 4.56, 21.183], [4.582, 8.47, 19.467], [2.81, 9.492, 19.084], [1.136, 9.855, 23.137], [8.624, 3.022, 13.032], [8.018, 5.756, 19.435], [2.888, 9.809, 21.182], [9.888, 3.31, 22.767], [1.054, 6.947, 17.625], [1.137, 5.975, 21.667], [1.136, 7.414, 23.191], [8.292, 3.187, 19.516], [7.879, 7.565, 15.513], [6.384, 9.414, 15.504], [1.841, 6.314, 15.712], [4.905, 1.82, 15.572], [6.073, 2.31, 13.521], [5.604, 2.626, 14.766], [8.311, 7.462, 14.218], [10.179, 4.543, 14.099], [1.347, 4.511, 12.424], [6.651, 4.384, 11.927], [8.628, 3.402, 15.332], [5.286, 6.539, 14.37], [6.615, 4.0, 16.441], [2.994, 5.971, 16.243], [0.414, 5.183, 13.153], [9.165, 3.651, 14.1], [-0.142, 8.14, 16.47], [9.256, 8.462, 13.802]]}, "run_times": ["melt and quench of 2 cells with the learned potential PET-MAD, 64 runs (162 atoms): 2,825 to 5,617 s each on 4 vCPUs (AMD EPYC, Intel Xeon).", "r²SCAN relaxation, 127 runs (162 atoms): 125 to 1,172 s each on 16 vCPUs (AMD EPYC, Intel Xeon).", "HSE06 single point, 4 runs (162 atoms): 470 to 717 s each on 16 vCPUs (AMD EPYC, Intel Xeon)."]}